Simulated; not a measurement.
{"formula": "Sc2TiNi4Si4", "space_group": "Immm", "property": "relaxed structure and formation energy", "method": {"name": "r²SCAN", "program": "dft", "known_error": "On alloys and other crystals with few anions or none in our tests, it missed measured formation enthalpies by 0.05 eV per atom and volumes by 1.5% on average. Its competing phases and elements may have used any of our builds. Put on one zero, their energies agreed within 0.13 meV per atom in nine of ten, but about one magnetic run in fifty ended in another state."}, "notes": ["A learned potential took the relaxation's first steps, and DFT finished it. No distortion of lower symmetry was looked for, except any that an order of spins or orbitals brings, so the crystal may be unstable against one.", "The hull is built from a list of measured and predicted phases of these elements, in the same method. Most of those were relaxed by a learned potential and then loosely by DFT, which in a few left the potential's cell as it was.", "In our tests the cohesive energies of 22 transition metals missed by 0.4 eV per atom on average, and a compound carries its elements' errors in proportion.", "The states at the Fermi level are averaged over about 0.1 eV.", "A label such as Si1 counts that element's sites, in the structure's order.", "Our list of phases has no other structure of this formula, so none was compared."], "caution": "Some of these results are doubtful; see the notes after them.", "values": {"formation_energy_eV_per_atom": -0.806, "energy_above_hull_meV_per_atom": 45, "cohesive_energy_eV_per_atom": 5.35, "band_gap_eV": 0.0, "states_at_fermi_level_per_eV_per_atom": 0.57, "unenhanced_sommerfeld_coefficient_mJ_per_K2_per_mol_of_atoms": 1.35, "density_g_per_cm3": 5.36, "volume_Å3_per_atom": 13.65, "magnetic_order": "antiferromagnetic", "kind_of_order_is_decided_in_this_method": false, "net_moment_μB_per_formula_unit": 0.0, "dimensions_of_bonding": 3, "is_polar": false, "nearest_neighbours_Å": {"Ni–Si": 2.3, "Ti–Si": 2.67, "Sc–Ni": 2.76}, "neighbours": {"Sc": "6 Ni (2 at 2.76 and 4 at 2.77 Å), 6 Si (2 at 2.76 and 4 at 2.78 Å), 1 Sc at 3.15 Å and 2 Ti at 3.53 Å [2 more Si at 3.35 Å]", "Ti": "6 Si (4 at 2.67 and 2 at 2.68 Å), 8 Ni at 3.17 Å and 4 Sc at 3.53 Å", "Ni": "4 Si (1 at 2.30, 2 at 2.32 and 1 at 2.35 Å), 3 Ni (1 at 2.49 and 2 at 2.71 Å) and 3 Sc (1 at 2.76 and 2 at 2.77 Å)", "Si1": "2 Ni at 2.30 Å (148° apart), 1 Si at 2.56 Å, 2 Ti at 2.67 Å and 4 Sc at 2.78 Å", "Si2": "6 Ni (4 at 2.32 and 2 at 2.35 Å), 1 Ti at 2.68 Å and 2 Sc at 2.76 Å"}, "shortest_distances_of_other_pairs_Å": {"Ti–Ti": 3.8}, "lowest_mixture_of_other_formulas": [{"formula": "Sc3Ni4Si4", "space_group": "Immm", "share_of_atoms": 0.5, "formation_energy_eV_per_atom": -0.863, "structure_is_from": "the Materials Project"}, {"formula": "TiNiSi", "space_group": "Pnma", "share_of_atoms": 0.273, "formation_energy_eV_per_atom": -0.867, "structure_is_from": "the Materials Project"}, {"formula": "ScNi2Si2", "space_group": "I4/mmm", "share_of_atoms": 0.227, "formation_energy_eV_per_atom": -0.806, "structure_is_from": "the Materials Project"}], "energy_above_that_mixture_meV_per_atom": 45}, "structure": {"cell": {"a": 3.8, "b": 6.323, "c": 12.496}, "sites": [["Sc", "4i", 0, 0, 0.374], ["Ti", "2b", 0, 0.5, 0.5], ["Ni", "8l", 0, 0.1972, 0.1773], ["Si", "4g", 0, 0.2975, 0], ["Si", "4j", 0.5, 0, 0.2141]], "relaxed_in": "r²SCAN", "before_relaxation": {"source": "a calculated one from the Open Quantum Materials Database", "space_group": "Immm", "cell": {"a": 3.819, "b": 6.337, "c": 12.587}, "sites": [["Sc", "4i", 0, 0, 0.3748], ["Ti", "2b", 0, 0.5, 0.5], ["Ni", "8l", 0, 0.1977, 0.1768], ["Si", "4g", 0, 0.297, 0], ["Si", "4j", 0.5, 0, 0.214]]}}, "notes_on_the_results": {"notes": ["The formation energy is relative to hcp Sc (ferromagnetic in r²SCAN, unlike the real metal; the moments lower that metal by about 40 meV per Sc atom), ω-Ti (lower in r²SCAN than its usual form), ferromagnetic fcc Ni and diamond Si.", "The magnetic order is undecided, since the lowest states are too close to rank with confidence. Only some starts reach its moments, and DFT often gives such a metal moments that the real one lacks, so this one's may not be real."]}, "run_times": {"relaxation_and_ground_state": ["The learned potential PET-OMat, first guess at the structure, which DFT may not use (11 atoms): 15 s on 4 vCPUs (AMD EPYC).", "r²SCAN single point, 9 runs (11 atoms): from 9 s (243 k-points, light settings) to 34 s (300 k-points, spin-polarised, light settings) on 4 vCPUs (AMD EPYC), summing to 3.2 min.", "r²SCAN single point, 8 runs (spin-polarised): from 11 s (11 atoms, 648 k-points) to 62 s (22 atoms, 384 k-points) on 16 vCPUs (AMD EPYC), summing to 3.4 min.", "r²SCAN relaxation, 2 runs (11 atoms, spin-polarised, 4 steps): 18 s (240 k-points) and 27 s (768 k-points) on 16 vCPUs (AMD EPYC).", "r²SCAN single point with band energies (22 atoms, 384 k-points, bands at 241 k-points, spin-polarised): 2.2 min on 16 vCPUs (AMD EPYC).", "Together these used 1.9 vCPU-hours."]}}